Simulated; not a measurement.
{"formula": "NaP15", "space_group": "P-1", "property": "doping limits", "method": {"name": "r²SCAN+rVV10 supercells of the charged native defects, at one k-point, corrected for their size, and set against HSE06's band edges", "program": "VASP 6.6.1, with our DFT code for the band edges and the permittivity, and pydefect 0.10.1 for the correction", "known_error": "Where two crystals' limits differed by 0.75 eV or more, the one with the lower value had reached the higher measured carrier density in 26 of 26 p-type pairs, mostly against three oxides, and 36 of 47 n-type ones, and in wide gaps the limits can be too hopeful by 0.7 eV or more."}, "notes": ["A limit is the Fermi level at which the first of these native defects costs nothing, and says nothing of whether a dopant dissolves or is shallow.", "The remaining notes are on the crystal's structure and ground state.", "The gap in r²SCAN+rVV10 is typically 20 to 30% too narrow, by our tests."], "values": {"host_band_gap_eV": 2.04, "p_type_limit_above_valence_band_eV": null, "n_type_limit_below_conduction_band_eV": 0.07, "growth_for_these_limits": "the best for each doping"}, "structure": {"cell": {"a": 6.965, "b": 9.101, "c": 11.546, "alpha": 92.58, "beta": 100.03, "gamma": 106.96}, "sites": [["Na", "2i", 0.2109, 0.2113, 0.4985], ["P", "2i", 0.0122, 0.3392, 0.9037], ["P", "2i", 0.0221, 0.4446, 0.3361], ["P", "2i", 0.0193, 0.9013, 0.1614], ["P", "2i", 0.1073, 0.9133, 0.3515], ["P", "2i", 0.1054, 0.758, 0.7959], ["P", "2i", 0.2147, 0.5945, 0.2312], ["P", "2i", 0.2582, 0.4796, 0.6703], ["P", "2i", 0.2859, 0.8635, 0.6662], ["P", "2i", 0.3074, 0.9883, 0.0942], ["P", "2i", 0.3119, 0.4533, 0.8631], ["P", "2i", 0.3382, 0.6885, 0.9326], ["P", "2i", 0.3487, 0.8082, 0.3556], ["P", "2i", 0.3765, 0.2377, 0.1354], ["P", "2i", 0.4656, 0.0804, 0.7726], ["P", "2i", 0.4937, 0.7152, 0.6716]], "relaxed_in": "r²SCAN+rVV10", "starting_structure": "a calculated one from the Materials Project"}, "ground_state": {"method": "r²SCAN+rVV10", "program": "our DFT code", "energy_above_hull_meV_per_atom": 0, "magnetic_order": "none"}, "notes_on_the_results": {"notes": ["The limits are from vacancies of Na and P; interstitial Na and P; the antisites Na on P and P on Na. Of the sites of P, only three were calculated. Net charges are in brackets, with any spin. The elements' usual charges are no guide here, so each is taken with its electrons paired at growing charges of both signs, up to one that is too great for it, and beyond 4 only as far as its ions' full charges lead. One that involves only Na keeps its usual charge, though. Unpaired electrons are tried where one of those states has a level for them. A listed state needn't be the defect's stable one anywhere in the gap, and at a high charge may include carriers that the host traps beside it. A defect that rebuilds its bonds in a way that wasn't calculated may cost less, which would make a limit too hopeful. The supercell has 64 atoms, and its images lie 9.7 Å apart. There, at one mean-value k-point, away from Γ, VASP relaxed 90 defect structures with PBEsol, and then, with r²SCAN+rVV10, each defect's best at each charge that it held. A relaxation stops, often at its first step in the second functional, once it is predicted to gain under 4 meV more in the first or 8 meV in the second, and that gain is counted. One that runs out of steps may have up to 50 meV left. The size correction (after Kumagai and Oba) uses a static permittivity of 7.7 to 11.4 by axis.", "Aligned by the mean electrostatic potential, HSE06's valence-band top lies 0.26 eV below r²SCAN+rVV10's, and its conduction-band bottom 0.24 eV above r²SCAN+rVV10's, whose gap is 1.54 eV with the supercell's settings. The chemical potentials are bounded by the crystal's competing phases, calculated in our DFT code with r²SCAN+rVV10 at 0 K. Any lower form of its own formula is ignored.", "p-type limit: not settled, since the whole cell rearranged around P on Na (2+), which might pin first. The structures that did settle put it at 0.09 eV or more, counted from the valence-band top into the gap. With the Fermi level at that value, interstitial Na (+) costs nothing. This is with chemical potentials, counted from the elements at 0 K, of −1.65 eV for Na and 0.00 eV for P, in equilibrium with elemental P.", "In that growth, with the Fermi level at the valence-band top, the formation energies, in the order in which the donors would pin it, are −0.09 eV for interstitial Na (+), 0.95 eV for interstitial P (3+), 0.85 eV for interstitial P (2+, spin 1/2), 0.45 eV for interstitial P (+), 0.47 eV for the P vacancy (+), 1.23 eV for Na on P (2+), 2.57 eV for the P vacancy (3+), 1.81 eV for the P vacancy (2+, spin 1/2), 2.97 eV for Na on P (3+, spin 1/2), 4.15 eV for Na on P (4+) and 1.80 eV for Na on P (+, spin 1/2). Where a defect costs more at a greater charge, by these energies it never takes that charge with the Fermi level in the gap. Interstitial Na (+) has 7 P at 2.85 to 3.20 Å and 2 Na at 3.17 to 3.26 Å.", "n-type limit: 0.07 eV, counted from the conduction-band bottom into the gap. With the Fermi level there, the Na vacancy (−) costs nothing. By HSE06's edges that is too near the edge to tell whether n-type doping is hindered. This is in the growth that favours n-type doping most, with chemical potentials, counted from the elements at 0 K, of −1.37 eV for Na and −0.02 eV for P, in equilibrium with solid NaP₇ from the Materials Project.", "In that growth, with the Fermi level at the conduction-band bottom, the formation energies, in the order in which the acceptors would pin it, are −0.07 eV for the Na vacancy (−), 0.60 eV for P on Na (2−), 0.46 eV for the P vacancy (−), 1.69 eV for the P vacancy (3−), 1.22 eV for Na on P (2−), 1.87 eV for interstitial P (3−), 1.41 eV for the P vacancy (2−, spin 1/2), 0.87 eV for P on Na (−, spin 1/2), 1.83 eV for interstitial P (2−, spin 1/2), 1.04 eV for interstitial P (−) and 1.28 eV for Na on P (−, spin 1/2). Where a defect costs more at a greater charge, by these energies it never takes that charge with the Fermi level in the gap. Around the Na vacancy (−), its 7 nearest P (at first 2.96 to 3.50 Å away) move by under 0.05 Å on average.", "P on Na (4+) is left out, since it doesn't hold that charge here, and takes electrons from the valence band or from distant atoms. Na on P (4−), Na on P (3−), P on Na (4−) and P on Na (3−) are left out, since each doesn't hold that charge here, and gives electrons to the conduction band or to distant atoms. Whether a defect holds a charge was tested only in PBEsol or r²SCAN, so a state that is left out might be held with the Fermi level between r²SCAN's band edge and HSE06's. The n-type limit lies beyond r²SCAN's own band edge, so such a state could pin the Fermi level sooner. A hole or an electron in a wide orbital that is made of a band's own states is taken to move with that band's edge from r²SCAN to HSE06. The formation energies above include that change, which is 0.52 eV for the P vacancy (3+), 0.26 eV for interstitial P (2+, spin 1/2), 1.05 eV for Na on P (4+) and 0.52 eV for Na on P (3+, spin 1/2)."]}, "run_times": {"this_property": ["Our DFT code, r²SCAN single point, 2 runs (32 atoms): 8 s (18 k-points) and 24 s (72 k-points) on 16 vCPUs (AMD EPYC).", "Our DFT code, r²SCAN single point with band energies, 3 runs (32 atoms, 18 k-points): from 15 s (bands at 30 k-points) to 31 s (bands at 96 k-points) on 16 vCPUs (AMD EPYC), summing to 71 s.", "Our DFT code, HSE06 single point with band energies (32 atoms, 18 k-points, bands at 5 k-points): 4.5 min on 32 vCPUs (Intel Xeon).", "Our DFT code, r²SCAN single point with band energies (32 atoms, 30 k-points, bands at 4 k-points): 16 s on 16 vCPUs (Intel Xeon).", "Our DFT code, r²SCAN DFPT Γ-point phonons, permittivity and Born charges with their ground state (32 atoms, 24 k-points, further k-points of its own for the field's response): 4.3 min on 16 vCPUs (Intel Xeon).", "pydefect, finite-size charge corrections, 112 runs: 2 to 3 s each on 4 vCPUs (AMD EPYC), summing to 4.5 min.", "Its runs, timed or not, include those on the perfect crystal, and any on an element, but not those behind its hull of competing phases."]}}